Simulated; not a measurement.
{"formula": "Y2In2Al", "space_group": "C2/m", "property": "optical response and colour of a metal", "method": {"name": "r²SCAN", "program": "dft", "known_error": "In our tests on 21 metals, its reflectance near 633 nm missed the measured one by 4 percentage points in the median, but by 19 to 28 in copper, TiN and AuAl₂, and in an earlier test by 38 in VN."}, "notes": ["The spectrum is that of independent particles, without local fields or spin–orbit coupling. The free electrons' damping isn't calculated, but taken as 0.1 eV. The transitions between bands are smeared by 0.1 eV, and their lifetimes, which would smooth peaks and dips, are left out.", "A reflectance is a flat surface's at normal incidence, and the colour is that of its mirror reflection in daylight. They and ε are means over polarisations. The film is free-standing and has that mean ε, and the sunlight is AM1.5G. The sphere is far smaller than the wavelength, and a value for a range is a mean over photon energy.", "The lowest plasmon is taken as the first energy at which ε₁ rises through zero with an ε₂ under 2, or under 5 if that zero is sharp. The strongest peak of energy loss can lie far higher. Over 8 eV ε₁ often grazes zero, so the plasmon can be many eV wide, and another zero could have counted. Its energy hasn't been tested against measurement."], "structure": {"cell": {"a": 11.248, "b": 4.577, "c": 10.908, "beta": 116.14}, "sites": [["Y", "4i", -0.0013, 0, 0.175], ["Y", "4i", 0.1807, 0, 0.603], ["In", "4i", 0.352, 0, 0.9405], ["In", "4i", 0.4646, 0, 0.6129], ["Al", "4i", 0.2858, 0, 0.175]], "relaxed_in": "r²SCAN", "starting_structure": "a calculated one from the Alexandria database"}, "values": {"unscreened_plasma_energy_of_free_electrons_eV": 2.94, "least_unscreened_plasma_energy_over_polarisations_eV": 2.54, "polarisation_of_plasmon_and_onset": "in the direction in which the crystal conducts best", "lowest_plasmon_eV": 12.71, "interband_onset_eV": null, "reflectance_percent": {"450 nm": 48, "550 nm": 50, "633 nm": 49, "650 nm": 49}, "permittivity_at_633_nm": {"ε1": 3.0, "ε2": 18}, "interband_ε2": {"0.5 eV": 71, "0.75 eV": 38, "1 eV": 28, "1.25 eV": 22, "1.5 eV": 19, "2 eV": 18, "3 eV": 15, "5 eV": 8.5}, "colour_CIELAB": {"L*": 76, "a*": 0, "b*": 1, "C*": 1}, "sunlight_absorbed_by_an_opaque_piece_percent": 46, "daylight_through_a_10_nm_film_percent": 26, "width_of_hyperbolic_range_eV": 0.0, "absorption_of_a_small_sphere_in_water_um2_per_um3": {"400 to 700 nm": 15, "700 to 1350 nm": 6.6}, "mean_interband_ε2_from_800_to_2500_nm": 32}, "ground_state": {"method": "r²SCAN", "program": "dft", "energy_above_hull_meV_per_atom": 42, "magnetic_order": "none"}, "notes_on_the_results": {"notes": ["The free electrons' plasma energy is 2.94 eV (3.4 at 13° from c, 2.8 at 13° from a and 2.5 along b). The plasmon is given for light polarised in the direction in which the crystal conducts best. That polarisation's ε₁ first rises through zero at 1.78 eV, but with an ε₂ of 14 that is too damped to count as a plasmon. The lowest zero that is sharp, or has little loss, is the plasmon at 12.71 eV.", "For light polarised in the direction in which the crystal conducts best, the ε₂ of the transitions between bands is already over 1 at 0.3 eV, the lowest energy that is looked at, so no onset is given. A clear window, in which it stays under 1 just above the plasmon, is looked for only where the plasmon lies under 5 eV.", "At 633 nm, by axis, ε is 0.24 + 23i at 5° from a, 2.4 + 14i nearly perpendicular to the ab plane and 6.4 + 18i along b. Depending on the polarisation, the reflectance runs from 45 to 56%, a contrast of 11 points.", "The absorption of a small sphere of it in water has no strong, clear peak between 0.5 and 5 eV, but rises to 63 μm² per μm³ by 5 eV. The sphere's plasmon needs ε₁ near −3.5 and a small ε₂.", "From 1.97 eV to 3.20 eV, ε₁ is negative for one polarisation and positive for another, and that is the widest of several such stretches. But to count as hyperbolic it has to be larger in size than ε₂ in both, and no such range is 0.05 eV wide. Within that stretch it comes nearest at 2.37 eV, where ε is −3.4 + 16i nearly perpendicular to the bc plane and 2.9 + 13i at 3° from c."]}, "run_times": {"this_property": ["r²SCAN single point with independent-particle optics (10 atoms, 288 k-points, 144-point k-mesh for the optics, 142 bands, k·p interpolation between the k-points): 46 s on 16 vCPUs (AMD EPYC)."]}}